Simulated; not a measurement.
{"film": "amorphous In–Ga–Zn oxide (In:Ga:Zn = 3:1:2)", "defect": "one H in an oxygen vacancy", "method": "Plane-wave PAW DFT in VASP 6.6.1, with the potentials In_d, Ga_d_GW, Zn, O and H, at 450 eV, in a periodic amorphous cell of about 72 metal atoms, made self-consistent at the one k-point (¼, ¼, ¼). Each run begins with a rough one in PBEsol, which in a charged cell gives a BRMIX warning, as it starts from neutral atoms. Every run is a single point at a structure that r²SCAN relaxed in our DFT code, in a cell that a learned potential had quenched. A defect's structure is a minimum from a search about one site. It needn't be the lowest there, nor its charge the stable one. The cell has one defect for about 100 O, and a uniform background cancels any charge. Its O are matched to the perfect film's by the least movement, which also names any vacant site, and a distance from the defect is from the nearest of that site and its H. r²SCAN and LAK are meta-GGAs, and HSE06 is a screened hybrid. A shift is a core electron's binding energy, as XPS sees it, less its element's mean in the perfect cell. An initial-state shift has no hole, and is that of the depth of r²SCAN's 1s level, for the metals too. A shift with the hole comes from the cost in total energy of taking an electron from one atom's O 1s, In 3d, Ga 2p or Zn 2p shell and out of the cell, while the valence electrons relax, without spin, and the atoms and the other core electrons are held. That cost less the 1s level's depth is set against its mean over eight O, or two atoms of that metal, drawn at random from the perfect cell, and the difference is added to the initial-state shift. A defect's cell is aligned with the perfect one on the levels of the half of the atoms that lie furthest from the defect. The atoms described are any hydroxyl's O, the nearest metal to any H on metal and, where electrons are trapped, the nearby metal or pair of metals whose spheres gain most s electrons in r²SCAN. Beside an H, those must also match the metals that hold the electrons in our DFT code. If that leaves no O or no metal, the most changed one is added, which is that within 4 Å whose 1s level the defect moves most, up or down. In, Ga and Zn count as bonded to O within 2.65, 2.35 and 2.5 Å, and to H within 2.45, 2.2 and 2.25, and H to O within 1.3.", "film's_making": "The film is modelled by 7 cubic, periodic and stoichiometric cells of 168 atoms, with no surface and no hydrogen of their own. A learned potential cooled each from a melt, at 10 K/ps from 1,900 to 700 K, at no pressure. 1 more of this film's cells was dropped for beginning to crystallise. r²SCAN relaxed the cells to zero pressure, though a cube keeps a shear stress of about 1 GPa, and aged them: it put a vacancy (neutral, and +2) or a proton at each O, or a hydride beside each metal atom, relaxed, undid that and relaxed again, and kept any form that was over 0.04 eV lower with no O–O or metal–metal bond. A wider search can still find lower ones. A sputtered or ALD film isn't made so, and its structure may differ.", "known_errors": "An initial-state shift can have the wrong sign beside a defect: in our first 450 or so defects, r²SCAN's hole added 0.4 to 1.0 eV at a hydroxyl, and took 0.3 to 1.0 eV from a metal with trapped electrons, 0.2 ± 0.1 from a hydride's metal and 0.1 ± 0.2 from an O beside a vacancy. Beside a charged defect that was alone, with no free carriers, the shifts would be roughly 0.2 eV higher for each positive charge and lower for each negative one, which can be 100% of them, and that isn't added. The few drawn atoms leave the zero of the shifts with a hole unsure by about 0.04 eV, or 8% of a shift of 0.5 eV. In five defects' cells, a cutoff of 600 eV or four k-points moved r²SCAN's shifts by at most 0.01 eV, or 2% of their mean size. Between gases, such shifts were within about 5% of those of PySCF with all electrons, though each metal had only two or three gases. No larger cell was tried, and no second code has repeated a film.", "lab_check": "Against hydroxyls' measured O 1s shifts in eight crystalline hydroxides and oxyhydroxides, r²SCAN's were 14% (0.16 eV) off on average, mostly too small, which passes our bar of 25%. LAK's and HSE06's were 12% off. In amorphous InGaZnO₄, ZnGa₂O₄ and ZnAl₂O₄, seven separations of O 1s from a metal's line, less the same in that metal's own oxide, were 92% (0.23 eV) off in r²SCAN, which misses that bar, though the sources themselves scatter by 0.1 to 0.3 eV. The shifts of metal–metal bonds in GaSe and InSe had the right sign and were 33% too small, but are too few for a test. No shift at a vacancy or a hydride was checked.", "series": "XPS shifts: single H atoms in oxygen vacancies in amorphous In–Ga–Zn oxide (In:Ga:Zn = 3:1:2)", "cell": {"name": "cell 3, site 132", "atoms_with_no_defect": "In36 Ga12 Zn24 O96", "side_Å": 13.04, "film's_density_g/cm³": 6.19}, "charge": "−1", "hydrogen_is": "H on metal", "metals_about_the_vacant_site_in_the_perfect_film": "In2Zn2", "atoms_within_4_Å_of_the_defect_or_described_below,_by_their_numbers_in_this_cell,_xyz_in_Å": "the vacant site: -0.61 2.44 -3.16; H 167: 0.00 0.00 0.00; In 28: -0.20 2.20 -4.35; Zn 62: 0.66 -0.74 -1.35; In 33: -1.59 2.01 -1.85; In 2: -1.42 0.01 1.21; O 85: 0.54 2.08 -0.83; O 111: 0.89 -2.43 -0.28; O 113: 1.74 2.90 -4.24; Zn 52: 0.87 2.26 1.11; O 73: -2.20 -1.68 0.16; O 107: -0.06 -1.04 2.58; O 81: -1.43 3.92 -0.94; In 21: 0.61 4.17 -1.26; O 160: -2.64 1.19 -0.17; O 86: -0.57 0.20 -5.05; O 159: 2.02 0.30 -2.20; Zn 56: 1.16 -2.24 1.62; O 115: -0.48 1.74 2.41; Zn 58: -0.99 -2.76 -0.82; O 101: -2.75 0.22 -2.71; O 136: -0.51 -1.89 -2.57; Ga 37: 2.51 1.74 -1.11; O 129: 2.74 1.62 0.83; O 158: -0.34 2.52 -6.48; O 102: 0.12 5.74 -2.55; O 97: -4.01 2.83 -2.74; O 135: -0.61 5.08 -5.58; Zn 68: 0.68 0.43 3.62; Zn 59: -1.67 -1.06 -4.00; O 126: 2.60 3.60 -1.49; O 82: -3.26 1.70 -5.81; In 17: -3.66 -0.61 -0.97; In 26: -4.14 1.18 -4.05; O 74: -2.76 -1.02 2.64; Zn 61: 3.12 1.54 -4.14", "about_this_form": ["A wider search in r²SCAN has since found a lower form at this site and charge.", "Its H is bonded as at charge +1, and metals nearby trap the two further electrons. Except in Ga-rich films with no In, such forms nearly always lie over their site's form at +1 in HSE06, even with the Fermi level at the conduction edge."], "atoms": [{"line": "O 1s of atom 85", "is": "the most changed O within 4 Å", "neighbours_(and_how_many_O_each_metal_has)": "Zn at 1.98 Å (4 O), Ga at 2.01 Å (5 O), In at 2.14 Å (5 O), In at 2.37 Å (4 O)", "from_the_defect_Å": 2.31, "in_the_perfect_film": "Zn at 1.96 Å (4 O), Zn at 2.03 Å (5 O), In at 2.16 Å (6 O), In at 2.23 Å (5 O)", "moved_from_there_Å": 1.54, "initial-state_shift_in_r²SCAN_eV": -0.65, "of_which_the_change_from_the_perfect_film_eV": -0.63, "shift_with_the_hole_eV": {"r²SCAN": -0.86, "LAK": -0.91, "HSE06": -0.9}}, {"line": "Zn 2p of atom 62", "is": "the nearest metal to an H on metal", "neighbours": "O at 1.91, 2.01 and 2.05 Å; H at 1.67 Å; nearest metal Zn at 2.66 Å", "from_the_defect_Å": 1.67, "in_the_perfect_film": "O at 1.96, 1.96, 1.98 and 2.07 Å; nearest metal Zn at 2.72 Å", "moved_from_there_Å": 0.14, "initial-state_shift_in_r²SCAN_eV": 0.54, "of_which_the_change_from_the_perfect_film_eV": 0.42, "shift_with_the_hole_eV": {"r²SCAN": 0.14, "LAK": 0.12, "HSE06": 0.12}}, {"line": "In 3d of atom 28", "is": "a metal with a share of the trapped electrons", "neighbours": "O at 2.06, 2.15 and 2.16 Å; nearest metal In at 2.87 Å", "from_the_defect_Å": 1.28, "in_the_perfect_film": "O at 2.06, 2.07, 2.07, 2.10 and 2.24 Å; nearest metal Zn at 2.98 Å", "moved_from_there_Å": 0.88, "s_electrons_gained_in_r²SCAN": 0.15, "initial-state_shift_in_r²SCAN_eV": 0.06, "of_which_the_change_from_the_perfect_film_eV": 0.36, "shift_with_the_hole_eV": {"r²SCAN": -0.51, "LAK": -0.55, "HSE06": -0.53}}, {"line": "In 3d of atom 33", "is": "a metal with a share of the trapped electrons", "neighbours": "O at 2.12, 2.14, 2.30 and 2.37 Å; nearest metal In at 2.87 Å", "from_the_defect_Å": 1.69, "in_the_perfect_film": "O at 2.04, 2.08, 2.17, 2.19 and 2.23 Å; nearest metal Zn at 3.05 Å", "moved_from_there_Å": 0.39, "s_electrons_gained_in_r²SCAN": 0.07, "initial-state_shift_in_r²SCAN_eV": 0.2, "of_which_the_change_from_the_perfect_film_eV": 0.45, "shift_with_the_hole_eV": {"r²SCAN": -0.34, "LAK": -0.36, "HSE06": -0.38}}], "other_atoms_within_4_Å": {"columns": "the atom (and its neighbours), its distance from the defect in Å, its initial-state shift in r²SCAN, and the change in that from the perfect film, in eV", "rows": ["In 2 (5 O and 1 H, was 6 O) 1.87 0.21 0.32", "O 111 (Zn4) 2.60 -0.18 -0.14", "O 113 (In2Zn, was In3Zn) 2.63 -0.54 -0.59", "Zn 52 (4 O, was 5 O) 2.66 0.30 0.27", "O 73 (In2GaZn) 2.77 -0.35 -0.05", "O 107 (In2Zn2) 2.78 -0.09 0.04", "O 81 (In2Zn, was In2Zn2) 2.79 -0.67 -0.55", "In 21 (5 O) 2.84 0.01 0.03", "O 160 (In3Zn) 2.90 -0.28 0.10", "O 86 (In3Zn) 2.93 -0.37 -0.28", "O 159 (GaZn2) 3.00 -0.06 -0.40", "Zn 56 (4 O) 3.00 -0.56 0.07", "O 115 (InGaZn2) 3.01 0.93 0.42", "Zn 58 (4 O) 3.05 -0.26 -0.02", "O 101 (In3Zn) 3.11 -0.21 -0.14", "O 136 (InZn3) 3.23 0.10 -0.04", "Ga 37 (5 O, was 4 O) 3.25 -0.03 -0.24", "O 129 (InGaZn2) 3.29 0.21 0.10", "O 158 (In2Ga) 3.34 -0.43 -0.24", "O 102 (InGaZn) 3.44 0.00 -0.23", "O 97 (In2Zn) 3.45 -0.17 0.10", "O 135 (Ga3) 3.58 0.79 -0.03", "Zn 68 (4 O) 3.71 0.23 0.19", "Zn 59 (5 O) 3.76 -0.59 -0.15", "O 126 (In2Ga) 3.80 -0.43 -0.45", "O 82 (In3) 3.82 -0.17 0.08", "In 17 (6 O) 3.84 -0.03 0.09", "In 26 (6 O, was 5 O) 3.85 -0.11 0.04", "O 74 (In3Ga) 3.95 0.22 0.04", "Zn 61 (4 O) 3.96 0.15 -0.53"]}, "initial-state_shifts_in_r²SCAN_of_the_cell's_95_O": {"mean_change_from_the_perfect_film_of_the_20_within_4_Å_eV": -0.14, "greatest_eV": {"here": 1.01, "at_the_same_sites_in_the_perfect_film": 0.96}, "number_over_+0.8_eV": {"here": 2, "at_the_same_sites_in_the_perfect_film": 2}}, "rough_addition_to_the_shifts_beside_the_defect_if_it_were_alone,_with_no_background_or_free_carriers,_as_a_point_charge_in_the_film's_calculated_static_permittivity_eV": -0.19, "mean_seconds_for_one_hole_on_16_vCPUs,_with_the_last_two_starting_from_r²SCAN's_orbitals": {"the start in PBEsol": 242, "r²SCAN": 440, "LAK": 618, "HSE06": 2696}, "run_times": ["r²SCAN ground state, with core levels and field gradients, in VASP, 2 runs (168 atoms): 510 to 530 s each on 16 vCPUs (Intel Xeon).", "single points with a core hole in r²SCAN, then LAK, then HSE06, in VASP, 4 runs (168 atoms): 2,596 to 5,025 s each on 16 vCPUs (AMD EPYC, Intel Xeon).", "LAK ground state, with core levels and field gradients, in VASP (168 atoms): 815 s on 16 vCPUs (AMD EPYC).", "HSE06 ground state, with core levels and field gradients, in VASP (168 atoms): 4,709 s on 16 vCPUs (AMD EPYC)."]}